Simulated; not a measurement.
{"formula": "TiAgAl", "space_group": "Cmcm", "property": "Bader charges", "method": {"name": "r²SCAN, with Bader's analysis of the density", "program": "our DFT code", "known_error": "In our tests on over 100 crystals, our DFT code's and VASP's mean charges of an element differed by 0.01 e in the median, and by about 0.3 e at most, in perchlorates, where our DFT code's match a calculation with all the electrons."}, "notes": ["A Bader charge is not an oxidation state: in a salt it's usually smaller, and in an alloy it also counts how the atoms share the space.", "Our own script averages the atoms' charges, and gives any maximum of the density on a bond between two like atoms of a non-metal or metalloid to those atoms.", "Electrons between the atoms, as in an electride, count as an atom's unless the density has a maximum there."], "structure": {"cell": {"a": 4.156, "b": 11.805, "c": 3.994}, "sites": [["Ti", "4c", 0, 0.0825, 0.25], ["Ag", "4c", 0, 0.748, 0.25], ["Al", "4c", 0, 0.4187, 0.25]], "relaxed_in": "r²SCAN", "starting_structure": "a calculated one from the Alexandria database"}, "values": {"mean_charges_e": {"Ti": 0.92, "Ag": -0.9, "Al": -0.02}, "mean_basin_volumes_Å3": {"Ti": 12.6, "Ag": 20.5, "Al": 15.9}}, "ground_state": {"method": "r²SCAN", "program": "our DFT code", "energy_above_hull_meV_per_atom": 86, "magnetic_order": "none"}, "run_times": {"this_property": ["Our DFT code, r²SCAN single point with Bader charges (6 atoms, 972 k-points): 34 s on 4 vCPUs (Intel Xeon)."]}}